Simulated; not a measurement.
{"material": "bilayer CaTeO₃", "family": "bilayers of layered halides, oxides and other crystals", "design": {"layer": "CaTeO3"}, "joint": "bilayer CaTeO₃", "method": "Two layers in vacuum, at 0 K, with their atoms and lattice relaxed in r²SCAN+rVV10 (PAW, 500 eV, and 700 eV for the lattice). They are also pressed up to 1.2 Å closer and relaxed again, and the lower minimum is kept. Stiffnesses are those between the layers' centres of mass, with each plane of atoms free to move as a whole, and that for shear is the mean of two directions. The parted layers keep the joint's lattice. Where a crystal has two unlike gaps that alternate, only one is calculated. Band gaps are found on a k-mesh, where any spin–orbit shift is r²SCAN's, and any shift to HSE06 is interpolated from a mesh that may be coarser. Energies and forces have no spin–orbit coupling or dipole correction. No other stacking, magnetic order or charge-density wave is sought.", "check_against_measurements": {"summary": "The gap was compared with those of 43 bulk crystals (Crystallography Open Database), 36 of them with halogens outermost. On the 40 that gave a value it was 0.02 Å too wide on average, and 0.11 Å off in a change between two of them, against 1.0 Å for predicting none. Only three had gaps under 2 Å, which came out about 0.16 Å too narrow, and without them the error is 0.09 Å against 0.46. All but one had at most 8 atoms in a layer's cell, as only half of the list does. The comparison leaves out hydroxides, which are unchecked, and five layers with pnictogens outermost that had been compared earlier, one of which was 1.1 Å wider than its bulk crystal. The stiffnesses were compared with 13 crystals' each, nearly all from a bulk crystal's elastic constants or vibrations, which needn't be a bilayer's. A change in the shear stiffness was off by a factor of 2.3, against 2.7 for predicting none, and one in the normal stiffness by a factor of 2.6, which is no better than predicting none. Without that same pnictogen the factors are 1.5 and 1.9. The work of separation is unchecked.", "properties": {"gap between the layers": {"bar": "met", "least_change_taken_as_resolved": "0.35 Å"}}, "failed": {"normal stiffness": "an error in a change of 0.96 in the logarithm, against a bar of 0.25 and 0.88 for predicting no change"}}, "start": "The layers began as they lie in a measured crystal, of space group 29 (the Crystallography Open Database's entry 4343089; Poupon et al., Inorganic chemistry, 2015). Their gap began at 2.27 Å. Once relaxed, they were pressed 0.8 Å closer and relaxed again, which led to the same energy, within 0.002 J/m².", "spins": "The calculation has no spin polarisation.", "k_mesh": [9, 7], "values": {"normal_stiffness_GPa_per_nm": 67.6, "breathing_mode_per_cm": 37.2, "breathing_mode_share_of_rigid_motion": 0.99, "shear_stiffness_GPa_per_nm": 47.5, "shear_modes_per_cm": [24.6, 36.0], "gap_between_outermost_nuclei_angstrom": 2.093, "nearest_atoms": "Te–O", "nearest_distance_angstrom": 2.83, "work_of_separation_J_per_m2": 0.346, "rigid_pull_angstrom_and_J_per_m2": [[-0.3605, 0.0802], [-0.1805, 0.0165], [-0.0005, 0.0], [0.1795, 0.0111], [0.3595, 0.0372], [0.5395, 0.0701], [0.7195, 0.1051], [0.8995, 0.1392], [1.0795, 0.1708]], "one_layer_as_it_lies_in_the_joint": {"method": "HSE06 plus r²SCAN's spin–orbit shift", "band_gap_eV": 5.23}, "bilayer": {"method": "HSE06 plus r²SCAN's spin–orbit shift", "band_gap_eV": 4.94}}, "structure_before_relaxing": {"lattice_angstrom": [[6.533, 0.0, 0.0], [0.0, 8.19, 0.0], [0.0, 0.0, 25.92]], "symbols": ["Ca", "Ca", "O", "O", "O", "Ca", "O", "Te", "O", "Te", "O", "Ca", "Te", "O", "O", "Te", "O", "O", "O", "O", "Ca", "Te", "Te", "O", "O", "O", "Ca", "O", "O", "O", "Ca", "O", "Ca", "O", "O", "Te", "O", "Te", "O", "O"], "positions_angstrom": [[5.881, 0.658, 9.127], [2.593, 1.589, 10.099], [0.399, 2.637, 10.268], [4.429, 1.777, 7.905], [6.134, 6.732, 10.268], [3.94, 5.684, 10.099], [1.509, 0.704, 8.285], [0.572, 6.828, 11.827], [3.874, 7.895, 9.092], [5.961, 2.733, 11.827], [4.567, 1.548, 11.029], [0.652, 4.753, 9.127], [2.716, 7.753, 7.411], [1.424, 0.229, 11.498], [2.659, 3.8, 9.092], [3.817, 3.658, 7.411], [5.109, 4.324, 11.498], [1.966, 5.643, 11.029], [5.024, 4.799, 8.285], [2.104, 5.872, 7.905], [0.652, 7.532, 15.809], [0.572, 5.457, 18.509], [5.961, 1.362, 18.509], [2.659, 0.295, 15.775], [0.399, 1.458, 16.951], [5.024, 7.486, 14.967], [3.94, 6.601, 16.781], [2.104, 6.413, 14.588], [1.966, 6.642, 17.711], [6.134, 5.553, 16.951], [2.593, 2.506, 16.781], [1.424, 3.866, 18.18], [5.881, 3.437, 15.809], [5.109, 7.961, 18.18], [4.567, 2.547, 17.711], [3.817, 0.437, 14.093], [3.874, 4.39, 15.775], [2.716, 4.532, 14.093], [1.509, 3.391, 14.967], [4.429, 2.318, 14.588]], "layer": [0, 0, 0, 0, 0, 0, 0, 0, 0, 0, 0, 0, 0, 0, 0, 0, 0, 0, 0, 0, 1, 1, 1, 1, 1, 1, 1, 1, 1, 1, 1, 1, 1, 1, 1, 1, 1, 1, 1, 1]}, "structure": {"lattice_angstrom": [[6.4678, 0.0, 0.0], [0.0, 8.1046, 0.0], [0.0, 0.0, 25.92]], "symbols": ["Ca", "Ca", "O", "O", "O", "Ca", "O", "Te", "O", "Te", "O", "Ca", "Te", "O", "O", "Te", "O", "O", "O", "O", "Ca", "Te", "Te", "O", "O", "O", "Ca", "O", "O", "O", "Ca", "O", "Ca", "O", "O", "Te", "O", "Te", "O", "O"], "positions_angstrom": [[5.797, 0.632, 9.276], [2.556, 1.475, 10.157], [0.427, 2.568, 10.256], [4.474, 1.847, 7.853], [6.041, 6.62, 10.256], [3.912, 5.528, 10.157], [1.372, 0.613, 8.225], [0.513, 6.671, 11.902], [3.686, 7.64, 9.156], [5.955, 2.619, 11.902], [4.62, 1.456, 11.264], [0.671, 4.684, 9.276], [2.693, 7.587, 7.559], [1.295, 0.231, 11.622], [2.781, 3.588, 9.156], [3.775, 3.535, 7.559], [5.173, 4.283, 11.622], [1.848, 5.508, 11.264], [5.096, 4.665, 8.225], [1.994, 5.899, 7.853], [0.691, 7.485, 15.76], [0.558, 5.493, 18.362], [5.909, 1.441, 18.362], [2.783, 0.478, 15.615], [0.453, 1.487, 16.776], [5.12, 7.529, 14.701], [3.922, 6.643, 16.628], [1.994, 6.252, 14.272], [1.878, 6.612, 17.672], [6.015, 5.539, 16.776], [2.546, 2.591, 16.628], [1.252, 3.803, 18.078], [5.776, 3.433, 15.76], [5.216, 7.855, 18.078], [4.59, 2.56, 17.672], [3.754, 0.492, 13.995], [3.685, 4.53, 15.615], [2.713, 4.544, 13.995], [1.347, 3.477, 14.701], [4.474, 2.2, 14.272]], "layer": [0, 0, 0, 0, 0, 0, 0, 0, 0, 0, 0, 0, 0, 0, 0, 0, 0, 0, 0, 0, 1, 1, 1, 1, 1, 1, 1, 1, 1, 1, 1, 1, 1, 1, 1, 1, 1, 1, 1, 1]}, "run_times": ["r²SCAN+rVV10 relaxation of the lattice in the DFT code, 2 runs (40 atoms): 1,544 to 2,506 s each on 16 vCPUs (AMD EPYC, Intel Xeon).", "r²SCAN+rVV10 relaxation, 3 runs (20 to 40 atoms): 179 to 470 s each on 16 vCPUs (AMD EPYC, Intel Xeon).", "r²SCAN+rVV10 single points, 28 runs (40 atoms): 194 to 823 s each on 16 vCPUs (AMD EPYC).", "r²SCAN+rVV10 band edges, 4 runs (20 to 40 atoms): 19 to 72 s each on 16 vCPUs (AMD EPYC, Intel Xeon).", "r²SCAN spin–orbit band edges, 2 runs (20 to 40 atoms): 158 to 426 s each on 60 vCPUs (Intel Xeon).", "HSE06 band edges, 2 runs (20 to 40 atoms): 267 to 1,115 s each on 16 vCPUs (AMD EPYC)."]}